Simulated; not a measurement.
{"step": "Ru(cyclo[C(CHCH3)CHCHCHCH])(EtCp)* → Ru(EtCp)* + cyclo[C(CHCH3)CHCHCHCH]*", "abbreviations": {"EtCp": "ethylcyclopentadienyl, C7H9"}, "face": "CsCl-type RuSi(110)", "about": "Part of a network of reactions for the thermal atomic layer deposition of RuSi on itself. The slab was cut from the crystal at rev-vdW-DF2's lattice (a = 2.931 Å), and is 6.3 Å thick, with its lowest 50% of atoms held and Ru and Si outermost. In rev-vdW-DF2 it had the lowest surface energy of 8 endings of 5 low-index faces that aren't polar, each in its smallest cell, at chemical potentials midway between those of the film's equilibria with its two neighbouring solids. In rev-vdW-DF2's tests of this slab with Cl, CO and an adatom, a finer k-mesh than the energies' moved an energy of adsorption by up to 0.03 eV (1.5%), a wider cell (where the site was the same) by 0.02 eV (1.1%), and more held layers by 0.04 eV (2.2%), where the percentages are of those energies' mean size. The film is taken to be this form of the crystal, though it may grow in another, or be amorphous.", "method": "Plane-wave PAW DFT in our DFT code. rev-vdW-DF2 made the structures and vibrations, from starts that learned potentials proposed, and r²SCAN+rVV10, optB88-vdW and RPBE are single points on those structures. optB88-vdW is close kin to rev-vdW-DF2, so their agreement shows little, and RPBE has no dispersion, so it binds large fragments too weakly. A star marks what is adsorbed. Each fragment is alone in its cell on a clean face, where a film that grows is crowded and rough. Energies are electronic, with no zero-point energy unless they say so. The slab is Ru56Si56, with its lowest 56 atoms held, in a cell of 1.70 nm² by 25 Å, with a dipole correction. Its k-mesh is 2×2 shifted for structures and 3×3 for energies, which are extrapolated from a Gaussian smearing of 0.2 eV. Each energy had a search for lower electronic states. rev-vdW-DF2's also tested for a magnet, and the other methods have spin only where it found one. Wavenumbers are with the slab held still, so by the reduced mass the stretch of a bond to one of its atoms is too low, by up to about half where that atom is much the lighter. Reactants and products are each at their lowest found, and apart, from runs that aren't among those timed here. Atoms count as bonded within 1.22 times the sum of their covalent radii plus 0.1 Å, and hollows of different stacking aren't told apart.", "search": "The learned potential PET-MAD began 32 scans, and refined the lowest, which it also tried at 24 other places. Another learned potential climbed from 32 copies of the lowest tops. DFT tried 2 of the lowest paths, and a lower one may exist. Moves between sites and conformers are taken to be faster than the step. One calculator jumped between all these structures, which is the likely cause of any warning on its trajectory's energy.", "known_errors": ["Against 15 barriers of small molecules on Ru, Rh, Ir and NiAl, derived from measurements (three are those of functionals that match molecular beams, one of them RPBE), the mean absolute error was 0.41 eV (46% of the mean size) in rev-vdW-DF2, 0.50 (55%) in r²SCAN+rVV10, 0.35 (39%) in optB88-vdW and 0.16 (18%) in RPBE. On average rev-vdW-DF2 put the 7 from the gas 0.56 eV (77%) too low, the 5 splittings on the surface 0.29 eV (31%) too low and the 3 recombinations 0.28 eV (22%) too high. In rev-vdW-DF2, 29 differences between them of over 0.2 eV (0.87 on average) were 58% off, and 86% had the right sign. So rev-vdW-DF2 missed our pass mark (0.2 eV and 25%, with differences under 50% off and 85% right in sign). RPBE met it. Trends between faces are barely tested. No measured case had a halogen, a precursor or a large ligand, or was on Mo or a silicide.", "In all 26 whole reactions that were checked against tabulated enthalpies (of metal halides, carbonyls and RuO₄), all four methods put the way from the gaseous precursor to the film too far uphill, by a mean 1.6 to 1.9 eV a molecule (47% to 57% of the mean size). Their spread doesn't show this error, and how it's shared among the steps is unknown.", "A random 162 steps were searched again on PET-MAD alone, about three times as hard and from another seed. In rev-vdW-DF2 its top was over 0.1 eV lower (about 14% of a typical barrier) in 24, and that much higher in 11. Only 10 of the lower ones were converged saddles that lead to the products, and those were at most 0.5 eV lower.", "As a test of the program alone, VASP made r²SCAN+rVV10 single points on the same structures for 1099 steps of smaller fragments without spin. Its barriers differed from our DFT code's by a mean 0.004 eV (0.6% of their mean size), and by at most 0.03."], "outcome": "The top is a saddle that was converged on DFT's forces, with a negative curvature along its mode. DFT relaxations from its two sides gave the structures before and after it. Those could stop at 0.05 eV/Å, so either may be a shelf and no true minimum.", "top_above_the_reactants_eV": {"rev-vdW-DF2": 0.19, "r²SCAN+rVV10": 0.25, "optB88-vdW": 0.15, "RPBE": 0.05, "range": "0.20 eV, 125% of their mean size (0.10 eV without RPBE)"}, "reaction_energy_eV": {"rev-vdW-DF2": -0.86, "r²SCAN+rVV10": -0.87, "optB88-vdW": -0.84, "RPBE": -1.28, "range": "0.44 eV, 46% of their mean size (0.03 eV without RPBE)", "signs": "agree"}, "rates": {"about": "By transition-state theory, at kT/h over the highest in free energy of the top and the two sides, with no tunnelling, diffusion or count of equivalent paths. Where two fragments meet, a constant is per site, and is to be multiplied by both coverages. The adsorbate's atoms vibrate harmonically on a rigid slab, with imaginary modes and those under 50 cm⁻¹ raised to that, which understates the entropy of what is loosely bound.", "°C": [200, 300, 400], "forward": {"rev-vdW-DF2_zero_point_change_to_the_top_eV": 0.01, "rev-vdW-DF2_prefactor_over_the_top_at_300_°C_per_s": "1.1e+13", "log10_rate_constant_per_s": {"rev-vdW-DF2": [10.8, 11.2, 11.5], "r²SCAN+rVV10": [10.2, 10.8, 11.1], "optB88-vdW": [11.3, 11.7, 11.9], "RPBE": [12.3, 12.5, 12.6], "range": [2.1, 1.7, 1.5], "range_without_RPBE": [1.1, 0.9, 0.8]}}, "backward": {"rev-vdW-DF2_zero_point_change_to_the_top_eV": -0.05, "rev-vdW-DF2_prefactor_over_the_top_at_300_°C_per_s": "1.2e+12", "log10_rate_constant_per_s": {"rev-vdW-DF2": [1.4, 3.3, 4.6], "r²SCAN+rVV10": [0.7, 2.7, 4.1], "optB88-vdW": [2.1, 3.8, 5.1], "RPBE": [-1.6, 0.8, 2.5], "range": [3.7, 3.0, 2.6], "range_without_RPBE": [1.4, 1.1, 1.0]}}}, "in_rev-vdW-DF2": {"apart": {"Ru(cyclo[C(CHCH3)CHCHCHCH])(EtCp)*": "Ru to 2 Ru and 2 Si; C to 1 Ru (×2)", "Ru(EtCp)*": "Ru to 2 Ru and 2 Si", "cyclo[C(CHCH3)CHCHCHCH]*": "C to 1 Ru (×4)"}, "along_the_path": {"before": {"eV_against_the_top_on_the_structures_mesh": -0.07, "parting_Ru1–C25_Å": 2.44, "bonded": "Ru to 2 Ru and 2 Si; C to 1 Ru (×2)"}, "top": {"eV_against_the_top_on_the_structures_mesh": 0.0, "parting_Ru1–C25_Å": 2.9, "bonded": "Ru to 2 Ru and 2 Si; C to 1 Ru (×2)"}, "after": {"eV_against_the_top_on_the_structures_mesh": -0.18, "parting_Ru1–C25_Å": 3.69, "bonded": "Ru to 2 Ru and 2 Si; C to 1 Ru (×3)"}}, "at_the_top": {"bonds_to_the_slab_Å": {"Ru1–Si(s)": [2.38, 2.41], "Ru1–Ru(s)": [2.78, 3.03], "C22–Ru(s)": [2.28], "C25–Ru(s)": [2.23]}, "own_bonds_Å": {"C2–C6": 1.53, "Ru1–C9": 2.25, "C6–C9": 1.5, "Ru1–C10": 2.23, "C9–C10": 1.43, "Ru1–C12": 2.21, "C10–C12": 1.44, "Ru1–C14": 2.25, "C12–C14": 1.44, "Ru1–C16": 2.25, "C9–C16": 1.45, "C14–C16": 1.42, "C18–C22": 1.52, "C22–C24": 1.46, "C24–C25": 1.47, "C25–C27": 1.46, "C27–C29": 1.4, "C24–C31": 1.42, "C29–C31": 1.42}, "bader_charge_e": -0.46, "bader_charges_e": {"Ru1": 0.08, "C2": 0.03, "C6": 0.07, "C9": -0.08, "C10": -0.1, "C12": -0.1, "C14": -0.09, "C16": -0.11, "C18": 0.03, "C22": -0.11, "C24": -0.07, "C25": -0.17, "C27": -0.11, "C29": -0.05, "C31": -0.09}, "work_function_eV": {"clean": 5.13, "with_it": 4.23}, "d_band_centre_of_the_bonded_atoms_when_clean_eV": -1.32, "largest_move_of_a_slab_atom_Å": 0.16, "wavenumbers_cm-1": "48i 53 53 63 70 89 98 105 127 129 144 172 197 202 219 226 261 280 295 302 346 366 404 413 443 545 555 564 602 610 628 726 763 766 775 786 800 804 807 842 845 867 869 878 880 953 966 987 1006 1011 1026 1029 1036 1042 1051 1052 1068 1123 1187 1214 1219 1238 1243 1292 1320 1336 1350 1354 1361 1363 1381 1385 1420 1421 1433 1435 1437 1447 1452 2664 2889 2903 2921 2951 2956 2972 2990 2999 3013 3107 3115 3118 3127 3127 3135 3143", "structure_Å": "Ru1 0.00 0.00 1.84; C2 1.76 2.80 3.80; H3 2.77 2.38 3.71; H4 1.39 2.99 2.78; H5 1.84 3.76 4.32; C6 0.82 1.85 4.56; H7 1.21 1.71 5.58; H8 -0.17 2.32 4.67; C9 0.65 0.50 3.94; C10 1.66 -0.29 3.30; H11 2.69 0.01 3.10; C12 1.09 -1.56 2.96; H13 1.62 -2.40 2.52; C14 -0.27 -1.58 3.41; H15 -0.97 -2.41 3.30; C16 -0.54 -0.32 3.99; H17 -1.49 0.00 4.43; C18 -5.06 0.22 2.98; H19 -4.89 0.35 4.06; H20 -5.89 0.89 2.70; H21 -5.41 -0.81 2.80; C22 -3.79 0.50 2.20; H23 -3.01 -0.24 2.41; C24 -3.25 1.85 2.33; C25 -1.84 2.23 2.13; H26 -1.07 1.55 2.58; C27 -1.73 3.63 2.50; H28 -0.79 4.16 2.65; C29 -3.01 4.10 2.80; H30 -3.25 5.12 3.10; C31 -3.94 3.03 2.69; H32 -5.01 3.11 2.88; Si(s) 1.14 1.08 0.05; Si(s) -1.45 -0.79 0.08; Ru(s) -1.43 1.90 -0.05; Ru(s) 1.04 -1.58 -0.20; Ru(s) -3.85 0.17 -0.06"}}, "notes": ["Whatever has over nine atoms other than H is in a wider cell than the rest. Each energy is taken against its own cell's clean slab."], "run_times": ["a search for a fragment's poses with the learned potential PET-MAD (144 atoms): 1,559 s on 16 vCPUs (AMD EPYC).", "a search for a step's saddles with the learned potential PET-MAD (144 atoms): 1,552 s on 16 vCPUs (AMD EPYC).", "rev-vdW-DF2 search for a saddle and its ends in our DFT code, with the learned potential PET-MAD choosing the steps, 2 runs (144 atoms): 524 to 2,084 s each on 16 vCPUs (AMD EPYC).", "rev-vdW-DF2 relaxation of a slab in our DFT code (112 atoms): 51 s on 16 vCPUs (AMD EPYC).", "rev-vdW-DF2 single point on a slab in our DFT code, with a search for lower electronic states, 3 runs (112 to 144 atoms): 32 to 582 s each on 16 vCPUs (AMD EPYC, Intel Xeon).", "r²SCAN+rVV10 single point on a slab in our DFT code, with a search for lower electronic states, 2 runs (112 to 144 atoms): 232 to 431 s each on 16 vCPUs (AMD EPYC, Intel Xeon).", "optB88-vdW single point on a slab in our DFT code, with a search for lower electronic states, 2 runs (112 to 144 atoms): 64 to 130 s each on 16 vCPUs (AMD EPYC).", "RPBE single point on a slab in our DFT code, with a search for lower electronic states, 2 runs (112 to 144 atoms): 51 to 63 s each on 16 vCPUs (AMD EPYC).", "searches for saddles and their ends with a learned potential, and not DFT (144 atoms): 28 s on one shared H100.", "rev-vdW-DF2 force constants of an adsorbate by finite differences in our DFT code, 6 runs (144 atoms): 1,026 to 3,919 s each on 16 vCPUs (AMD EPYC, Intel Xeon)."]}